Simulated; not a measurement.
{"formula": "Ba3ZnO4", "space_group": "R-3c", "property": "dielectric response", "method": {"name": "r²SCAN perturbation theory, at 0 K", "program": "dft", "known_error": "In our tests against measurements, in r²SCAN, electronic permittivities of main-group and closed-shell compounds were typically 4% too high (65 crystals), and static ones from 20 to 40 were 16% off (20, mostly measured at room temperature)."}, "notes": ["The indices and the reflectance, at normal incidence, hold well below the gap and above the vibrations, and the polarisability is by Clausius and Mossotti's relation. A single permittivity is a mean over directions, and the single index and the reflectance follow from the mean electronic permittivity. The principal indices are listed lowest first, and the birefringence is their spread.", "Tensors have x along a and y in the plane of a and b, and a Born tensor is that of the atom at its site's listed position, with a row for each direction of the field. An element's sites are numbered in the structure's order.", "The listed frequencies are harmonic, at Γ and transverse, with each degenerate set given once. Stability away from Γ wasn't calculated.", "The remaining notes are on the crystal's structure and ground state.", "The gap in r²SCAN is typically 20 to 30% too narrow, by our tests."], "structure": {"cell": {"a": 7.904, "c": 16.534}, "sites": [["Ba", "18e", 0.4118, 0, 0.25], ["Zn", "6a", 0, 0, 0.25], ["O", "6b", 0, 0, 0], ["O", "18e", 0.7624, 0, 0.25]], "relaxed_in": "r²SCAN", "starting_structure": "a calculated one, made by putting other elements into a structure from the Materials Project or the Crystallography Open Database and relaxing it with the learned potential PET-OMat"}, "values": {"static_permittivity": 23.0, "electronic_permittivity": 3.98, "ionic_permittivity": 19.0, "refractive_index": 1.99, "principal_refractive_indices": [1.969, 2.006, 2.006], "birefringence": 0.037, "reflectance_below_the_gap": 0.11, "electronic_polarisability_Å3_per_formula_unit": 17.7, "static_permittivity_tensor": [[19.3, 0, 0], [0, 19.3, 0], [0, 0, 30.4]], "electronic_permittivity_tensor": [[4.02, 0, 0], [0, 4.02, 0], [0, 0, 3.88]], "born_charges_e": [{"site": "Ba", "mean": 2.69, "tensor": [[2.78, 0, 0], [0, 2.6, 0.2], [0, 0.3, 2.7]]}, {"site": "Zn", "mean": 1.53, "tensor": [[2.07, 0, 0], [0, 2.07, 0], [0, 0, 0.44]]}, {"site": "O1", "mean": -2.69, "tensor": [[-2.77, 0.11, 0], [-0.11, -2.77, 0], [0, 0, -2.52]]}, {"site": "O2", "mean": -2.3, "tensor": [[-2.6, 0, 0], [0, -2.31, -0.15], [0, -0.09, -2.0]]}], "infrared_active_frequencies_cm-1": [72, 77, 97, 122, 133, 146, 166, 167, 211, 223, 225, 355, 539], "permittivity_that_each_adds": [0.09, 3.73, 0.1, 1.77, 2.56, 4.45, 0.11, 1.03, 4.12, 0.12, 0.45, 0.15, 0.33], "other_optical_frequencies_cm-1": [60, 75, 85, 88, 102, 113, 122, 160, 161, 213, 226, 247, 253, 288, 526, 570, 579], "highest_polar_longitudinal_frequency_cm-1": 590}, "ground_state": {"method": "r²SCAN", "program": "dft", "energy_above_hull_meV_per_atom": 27, "magnetic_order": "none"}, "notes_on_the_results": {"notes": ["Of the 19.0 that the ions add to the mean permittivity, 4.45 comes from the vibration at 146 cm⁻¹ (kinetic energy 81% O and 18% Ba), 4.12 from that at 211 cm⁻¹ (83% O and 17% Zn) and 3.73 from that at 77 cm⁻¹ (66% Ba and 24% Zn). The polar vibrations' mean frequency, weighted by what each adds and taken over inverse squares, is 123 cm⁻¹.", "The lowest optical vibration's kinetic energy is 99% Ba, and the highest one's 100% O.", "The structure's symmetry forbids piezoelectricity."]}, "run_times": {"this_property": ["r²SCAN DFPT Γ-point phonons, permittivity and Born charges with their ground state (16 atoms, 4×4×4 k-mesh, further k-points of its own for the field's response): 69 s on 16 vCPUs (AMD EPYC)."]}}